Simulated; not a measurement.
{"formula": "MnAl2Si", "space_group": "P6_3/mmc", "property": "surface energy and work function", "of": {"face": "(1 0 -1 1)", "terminations": ["half a plane of Al, with AlSi at 0.52 Å beneath it as cut", "half a plane of Al, with Al at 0.56 Å beneath it as cut"]}, "method": {"name": "r²SCAN on a slab", "program": "dft"}, "notes": ["The cut leaves half of one plane on each side, and a face that ends in a whole plane can have very different values.", "The cut breaks 18.9 Al–Si (2.65 to 2.68 Å), 17.4 Mn–Al (2.62 to 2.67 Å), 11.6 Al–Al (2.62 to 2.70 Å) and 5.8 Mn–Si (2.30 Å) bonds per nm², for the two new faces together.", "The slab's two sides differ, so its energy and stress are their means, and any pair of numbers is in the order of the terminations.", "The slab is bare and stoichiometric. A learned potential (PET-OMat) chose its cut and starting positions, from which r²SCAN relaxed it, with its middle held.", "The remaining notes are on the crystal's structure and ground state.", "r²SCAN can give a metal moments that are too large, or that the real one lacks, and can choose the wrong order."], "caution": "Some of these results are doubtful; see the notes after them.", "values": {"mean_surface_energy_J_per_m2": null, "work_function_eV": null}, "structure": {"cell": {"a": 3.983, "c": 7.944}, "sites": [["Mn", "2c", "1/3", "2/3", 0.25], ["Al", "4f", "1/3", "2/3", 0.5798], ["Si", "2b", 0, 0, 0.25]], "relaxed_in": "r²SCAN", "starting_structure": "a calculated one from the Alexandria database", "slab": {"atoms": 64, "thickness_A": 12.7, "surface_cell": {"a": 7.94, "b": 8.9, "gamma": 76.9}}}, "ground_state": {"method": "r²SCAN", "program": "dft", "energy_above_hull_meV_per_atom": 58, "magnetic_order": "antiferromagnetic"}, "notes_on_the_results": {"notes": ["The slab, or the cell that it's set against, may not have kept the crystal's state of spins and orbitals. So its figures are unreliable, and none is given as a value.", "The remaining notes are on the crystal's structure and ground state.", "In its magnetic order, a distortion strains the crystal by up to 0.6%, which is averaged out in the structure that is given."], "on_the_method": {"known_error": "None applies, since it gives no value."}}, "run_times": {"this_property": ["The learned potential PET-OMat, first guess at the structure, which DFT may not use (16 atoms): 14 s on 4 vCPUs (AMD EPYC).", "The learned potential PET-OMat, screening and relaxations of candidate slabs, 4 runs: from 48 s (at most 96 atoms, 1 face) to 2.7 min (at most 96 atoms, 10 faces) on 16 vCPUs, summing to 6.6 min.", "r²SCAN relaxation in a fixed cell, 4 runs (spin-polarised, cell with vacuum): from 38 s (32 atoms, 54 k-points, 5 steps) to 6.7 min (64 atoms, 25 k-points, 6 steps) on 16 vCPUs (AMD EPYC), summing to 15 min.", "r²SCAN single point, 4 runs (spin-polarised, cell with vacuum): from 42 s (32 atoms, 112 k-points) to 7.6 min (64 atoms, 49 k-points) on 16 vCPUs (AMD EPYC), summing to 15 min.", "r²SCAN single point, 2 runs (16 atoms, spin-polarised): 93 s (980 k-points) and 95 s (1,008 k-points) on 4 vCPUs (AMD EPYC).", "r²SCAN single point, 2 runs (spin-polarised): 61 s (16 atoms, 1,029 k-points) and 65 s (32 atoms, 98 k-points, cell with vacuum) on 16 vCPUs (AMD EPYC).", "r²SCAN relaxation in a fixed cell (32 atoms, 45 k-points, spin-polarised, cell with vacuum, 5 steps): 60 s on 16 vCPUs (AMD EPYC).", "Together these used 11 vCPU-hours.", "These runs were for 5 cuts of its faces together."]}}